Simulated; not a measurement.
{"formula": "NaTiO(PO4)", "space_group": "P2_1/c", "property": "Bader charges", "method": {"name": "r²SCAN, with Bader's analysis of the density", "program": "our DFT code", "known_error": "In our tests on over 100 crystals, our DFT code's and VASP's mean charges of an element differed by 0.01 e in the median, and by about 0.3 e at most, in perchlorates, where our DFT code's match a calculation with all the electrons."}, "notes": ["Sites are numbered by element in the order of the structure's list, and are given only where an element's atoms differ by 0.05 e or more.", "A Bader charge is not an oxidation state: in a salt it's usually smaller, and in an alloy it also counts how the atoms share the space.", "Our own script averages the atoms' charges, and gives any maximum of the density on a bond between two like atoms of a non-metal or metalloid to those atoms.", "The remaining notes are on the crystal's structure and ground state.", "In a wide-gap oxide of Ti, V, Nb, Ta, Mo or W, the gap in r²SCAN is typically 0 to 15% below the measured edge of absorption, by our tests."], "caution": "The crystal's structure or ground state is in some doubt; see the notes after the results.", "structure": {"cell": {"a": 6.609, "b": 8.505, "c": 7.084, "beta": 115.03}, "sites": [["Na", "4e", 0.249, 0.0799, 0.231], ["Ti", "4e", 0.2518, 0.7433, 0.9851], ["P", "4e", 0.2496, 0.0701, 0.7493], ["O", "4e", 0.0647, 0.1776, 0.5969], ["O", "4e", 0.1582, 0.534, 0.3746], ["O", "4e", 0.2513, 0.681, 0.7509], ["O", "4e", 0.3456, 0.532, 0.1265], ["O", "4e", 0.4297, 0.1811, 0.8998]], "relaxed_in": "r²SCAN", "starting_structure": "a calculated one from the Materials Project"}, "values": {"mean_charges_e": {"Na": 0.9, "Ti": 2.39, "P": 3.88, "O": -1.43}, "charges_of_unlike_sites_e": {"O1": -1.51, "O2": -1.52, "O3": -1.12, "O4": -1.51, "O5": -1.52}, "mean_basin_volumes_Å3": {"Na": 8.2, "Ti": 6.9, "P": 2.8, "O": 14.5}}, "ground_state": {"method": "r²SCAN", "program": "our DFT code", "energy_above_hull_meV_per_atom": 0, "magnetic_order": "none"}, "notes_on_the_results": {"notes": ["The remaining notes are on the crystal's structure and ground state.", "Learned potentials relaxed some other structures of this formula and put them higher, and DFT didn't calculate them, so one may still be lower."]}, "run_times": {"this_property": ["Our DFT code, r²SCAN single point with Bader charges (32 atoms, 120 k-points): 25 s on 16 vCPUs (AMD EPYC)."]}}